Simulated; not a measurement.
{"material": "amorphous SiO₂/largely crystalline HfO₂ with an oxide layer of 75% Th and 25% Ba", "family": "dipole layers between amorphous silica and largely crystalline hafnia", "design": {"dopant": "Th", "codopant": "Ba", "share": 25}, "added_cations_1e14_per_cm2": {"Ba": 1.81, "Th": 5.44}, "method": "Learned potentials made this structure. NEP89 quenched the two films, and PET-MAD relaxed them, and then, with every mass set to 25 u, melted the middle of the stack at 5000 K, held it at 3200 K for 4.5 ps, cooled it to 1400 K in 9 ps and then to 100 K, and relaxed it. r²SCAN at 500 eV (PAW, Γ point, dipole correction) then relaxed it for up to 12 steps, towards 0.12 eV/Å. Atoms tagged 0 stayed where the potentials put them, and those tagged 2 moved as one body. The undoped stacks' and crystalline oxides' values were calculated beforehand in the DFT code, with the same PAW files. A threshold shift is the vacuum step of a blank, which is the same stack with a layer of HfO₂, less this stack's.", "check_against_measurements": "This method missed its check: for six elements, differences between mean shifts were 0.32 V off, where 0.25 was allowed and predicting no change gives 0.44. That supports a large change's direction, and not its size. The other quantities are unchecked. No measured shift was compared for Ba. No measured shift was compared for Th.", "limits": "There is no silicon channel, gate metal or fixed charge, and the layer was put at the interface by hand. The potentials have no explicit long-range electrostatics. PET-MAD's energies favour large dipoles more than r²SCAN's do, so it probably exaggerates differences between layers. The slab's free faces can set its gap. The melt's height is fixed by an assumed volume for each oxide, which the added thickness mostly repeats.", "note": "This is one small glass. Its step scatters from glass to glass by 0.6 to 1.2 V, depending on the layer, so only the mean of many is a prediction. A state's shares are as the DFT code divides it among the atoms, and another division would give other shares.", "zero_of_the_shifts": "The blank only adds HfO₂ to HfO₂, which should shift nothing, yet its vacuum step lies 0.26 ± 0.05 V from that of the stack with no layer, for an unknown cause. So the zero of these shifts is unsure by about that much, and those from the blank were mostly more negative than the measured ones.", "threshold_shift_of_all_cells_V": {"mean": -0.793, "standard_error": 0.072, "cells": 128, "mean_from_the_stack_with_no_layer": -0.529}, "r2SCAN": {"vacuum_step_hafnia_less_silica_eV": 0.515, "slab_gap_eV": 3.477, "highest_filled_state_shares": {"O": 0.95, "Si": 0.0, "Hf": 0.04, "Th": 0.0, "Ba": 0.0}, "lowest_empty_state_shares": {"O": 0.68, "Si": 0.3, "Hf": 0.0, "Th": 0.01, "Ba": 0.01}, "threshold_shift_V": -1.884, "largest_force_left_eV_per_angstrom": 1.987, "dopants": {"Ba": {"effective_coordination_number": 7.03, "oxygen_bond_angstrom": 2.754, "share_of_its_oxygens_on_Si": 0.88, "share_of_its_oxygens_on_Hf": 0.19}, "Th": {"effective_coordination_number": 6.33, "oxygen_bond_angstrom": 2.358, "share_of_its_oxygens_on_Si": 0.5, "share_of_its_oxygens_on_Hf": 0.53}}, "Si_O_Si_bridges": 38, "oxygens_on_one_Si": 20, "O_O_bonds": 0}, "structure_from_the_learned_potentials": {"cell_angstrom": [10.5, 10.5, 30.0], "elements": "O O Si O O O O Si Si O O Si O O O Si O O Si Si Si O O Si O O O Si O O Si Si O O O O O Si Si O O O Si Si O O Si O O Si O O O O O O O O O Si O Si Si O O O O Si Si O O Si Hf O O O Hf Hf O O O Hf O Hf O Hf Hf O O Hf Hf O O O O Hf O O O O Hf Hf O Hf Hf O O O O O O O O O Hf Hf Hf Hf O O O O O Hf O O Hf O O O O Hf O O O Hf Hf O O O Hf O O O Th O O O Ba Th O O O O Th O Ba O O O O O Th Th O Th", "tags": "1000101110101100011011011111001100111011010100010001010111100101000010001122121211112122222221222112121221121122111212221221111111121222112212211111111111111111111111", "positions_angstrom": [[10.024, 10.496, 11.328], [0.514, 7.755, 8.195], [7.578, 5.099, 6.233], [5.448, 2.96, 7.587], [6.606, 6.189, 13.333], [6.96, 9.418, 6.016], [5.162, 8.687, 14.654], [9.83, 6.165, 11.606], [2.514, 0.491, 9.762], [1.35, 4.02, 5.649], [2.664, 6.89, 18.783], [0.034, 3.964, 6.633], [2.859, 9.604, 13.627], [4.514, 0.635, 15.564], [3.249, 5.728, 5.879], [6.077, 6.374, 8.487], [7.47, 6.648, 5.659], [9.833, 6.35, 9.958], [10.128, 1.224, 10.286], [3.808, 7.034, 6.643], [5.675, 3.262, 11.004], [4.974, 3.433, 12.431], [5.039, 7.69, 5.814], [9.026, 0.334, 17.294], [2.882, 2.479, 13.656], [5.278, 9.596, 10.075], [4.635, 3.803, 9.864], [2.22, 5.962, 11.347], [6.71, 7.757, 7.92], [0.316, 5.029, 7.825], [5.478, 0.548, 9.538], [4.316, 1.825, 16.69], [4.504, 6.445, 8.017], [2.979, 3.756, 7.72], [0.845, 6.457, 12.119], [7.16, 3.844, 10.941], [1.205, 1.44, 9.841], [4.164, 3.02, 8.544], [10.062, 10.463, 13.03], [0.106, 8.993, 13.333], [4.05, 3.232, 5.396], [1.885, 5.972, 9.732], [5.555, 2.891, 5.981], [8.42, 3.442, 11.907], [9.461, 0.794, 8.827], [3.743, 1.508, 8.952], [9.966, 0.881, 7.297], [3.128, 0.077, 11.134], [0.534, 10.145, 6.985], [2.902, 4.169, 6.129], [2.411, 9.718, 8.724], [6.308, 6.55, 10.033], [6.595, 4.036, 5.469], [3.306, 7.069, 11.727], [0.008, 2.388, 7.021], [6.701, 8.759, 12.469], [8.773, 7.234, 12.185], [3.844, 4.928, 14.198], [2.588, 4.478, 11.862], [0.559, 6.25, 8.835], [9.084, 4.483, 6.067], [7.48, 7.498, 13.2], [1.488, 8.949, 7.639], [5.86, 1.655, 10.611], [8.576, 0.774, 6.487], [6.12, 1.372, 5.806], [6.996, 5.216, 7.768], [7.029, 0.372, 6.742], [3.494, 3.847, 13.087], [2.605, 8.134, 6.753], [6.599, 0.377, 8.366], [6.583, 7.89, 6.295], [1.35, 2.301, 18.197], [3.02, 9.056, 20.913], [6.522, 5.469, 24.596], [1.603, 0.221, 22.79], [3.882, 3.616, 20.494], [2.714, 8.968, 23.072], [0.55, 4.042, 17.496], [9.38, 3.719, 22.591], [8.107, 1.967, 20.944], [2.407, 0.791, 14.617], [10.298, 1.327, 17.334], [9.142, 3.771, 20.387], [4.08, 1.971, 24.56], [1.332, 5.363, 18.771], [0.128, 0.217, 24.177], [4.133, 0.221, 22.596], [9.328, 1.97, 24.551], [2.717, 1.97, 23.081], [7.964, 5.468, 23.068], [9.327, 5.473, 24.547], [6.524, 8.964, 24.596], [5.849, 0.11, 19.991], [1.271, 1.969, 24.604], [5.379, 0.215, 24.181], [4.13, 3.718, 22.597], [0.164, 7.104, 15.552], [1.389, 9.868, 15.764], [6.849, 3.716, 22.789], [3.799, 7.309, 20.398], [5.377, 7.215, 24.174], [0.277, 8.704, 20.072], [5.378, 3.716, 24.182], [7.966, 1.967, 23.074], [0.133, 5.294, 20.326], [5.729, 3.41, 20.08], [1.6, 3.718, 22.79], [8.198, 5.497, 20.958], [1.778, 0.373, 19.022], [9.378, 7.217, 22.585], [6.85, 0.217, 22.786], [3.098, 5.455, 20.952], [3.825, 9.245, 18.253], [6.777, 1.976, 19.295], [0.125, 3.718, 24.179], [6.882, 8.972, 19.227], [2.714, 5.47, 23.074], [1.27, 5.471, 24.598], [9.382, 0.222, 22.589], [8.143, 3.286, 18.737], [4.128, 7.216, 22.59], [6.523, 1.965, 24.6], [3.798, 0.13, 19.798], [4.67, 1.518, 18.271], [5.234, 3.065, 16.276], [4.728, 8.119, 16.524], [0.198, 2.419, 19.96], [5.641, 6.418, 16.468], [8.238, 8.949, 20.871], [3.117, 1.84, 20.889], [0.125, 7.218, 24.171], [2.637, 1.918, 16.552], [1.597, 7.219, 22.779], [4.08, 8.966, 24.546], [7.964, 8.967, 23.066], [1.42, 8.228, 14.591], [8.096, 7.371, 18.832], [6.848, 7.218, 22.779], [1.272, 8.965, 24.596], [9.419, 7.12, 20.296], [9.329, 8.969, 24.542], [4.078, 5.471, 24.552], [5.579, 7.623, 19.808], [6.836, 10.199, 14.826], [0.567, 1.071, 13.693], [2.688, 3.751, 18.883], [6.557, 9.084, 17.142], [9.657, 3.118, 15.284], [10.053, 0.244, 20.422], [7.97, 0.991, 16.275], [2.806, 7.733, 16.095], [0.022, 6.845, 18.267], [9.549, 9.323, 17.127], [6.007, 4.756, 14.983], [7.946, 8.114, 14.638], [7.89, 8.603, 10.08], [9.452, 4.694, 12.07], [8.552, 0.198, 13.535], [8.121, 5.086, 15.816], [8.272, 0.324, 18.786], [7.914, 3.027, 13.351], [4.39, 8.866, 12.183], [8.692, 7.054, 16.609], [9.351, 2.451, 10.946], [1.458, 8.756, 17.843]]}, "structure_after_r2SCAN": {"cell_angstrom": [10.5, 10.5, 30.0], "elements": "O O Si O O O O Si Si O O Si O O O Si O O Si Si Si O O Si O O O Si O O Si Si O O O O O Si Si O O O Si Si O O Si O O Si O O O O O O O O O Si O Si Si O O O O Si Si O O Si Hf O O O Hf Hf O O O Hf O Hf O Hf Hf O O Hf Hf O O O O Hf O O O O Hf Hf O Hf Hf O O O O O O O O O Hf Hf Hf Hf O O O O O Hf O O Hf O O O O Hf O O O Hf Hf O O O Hf O O O Th O O O Ba Th O O O O Th O Ba O O O O O Th Th O Th", "tags": "1000101110101100011011011111001100111011010100010001010111100101000010001122121211112122222221222112121221121122111212221221111111121222112212211111111111111111111111", "positions_angstrom": [[9.968, 10.299, 11.252], [0.514, 7.755, 8.195], [7.578, 5.099, 6.233], [5.448, 2.96, 7.587], [6.449, 6.374, 12.942], [6.96, 9.418, 6.016], [5.509, 8.393, 14.432], [9.876, 5.895, 11.559], [2.754, 0.438, 9.71], [1.35, 4.02, 5.649], [3.104, 6.436, 18.247], [0.034, 3.964, 6.633], [3.364, 9.288, 13.084], [4.981, 0.489, 15.038], [3.249, 5.728, 5.879], [6.077, 6.374, 8.487], [7.47, 6.648, 5.659], [9.848, 6.165, 9.923], [10.233, 1.061, 10.291], [3.808, 7.034, 6.643], [5.866, 3.195, 10.838], [5.234, 3.476, 12.271], [5.039, 7.69, 5.814], [9.386, -0.045, 16.98], [3.275, 2.121, 13.176], [5.963, 9.324, 10.216], [4.738, 3.789, 9.819], [2.265, 5.715, 11.324], [6.71, 7.757, 7.92], [0.316, 5.029, 7.825], [5.563, 0.287, 9.762], [4.688, 1.576, 16.254], [4.504, 6.445, 8.017], [2.979, 3.756, 7.72], [0.875, 6.066, 12.105], [7.349, 3.791, 10.705], [1.361, 1.198, 10.055], [4.164, 3.02, 8.544], [10.421, 10.184, 12.929], [0.553, 8.7, 12.874], [4.05, 3.232, 5.396], [1.919, 6.017, 9.724], [5.555, 2.891, 5.981], [8.457, 3.23, 11.778], [9.461, 0.794, 8.827], [3.743, 1.508, 8.952], [9.966, 0.881, 7.297], [3.989, -0.134, 10.637], [0.534, 10.145, 6.985], [2.902, 4.169, 6.129], [2.411, 9.718, 8.724], [6.174, 6.551, 10.058], [6.595, 4.036, 5.469], [3.248, 6.742, 12.048], [0.008, 2.388, 7.021], [7.205, 8.859, 12.447], [8.9, 7.031, 12.049], [3.954, 4.608, 14.078], [2.702, 4.205, 11.658], [0.559, 6.25, 8.835], [9.084, 4.483, 6.067], [7.7, 7.402, 13.071], [1.488, 8.949, 7.639], [6.063, 1.603, 10.539], [8.576, 0.774, 6.487], [6.12, 1.372, 5.806], [6.996, 5.216, 7.768], [7.029, 0.372, 6.742], [3.687, 3.617, 12.875], [2.605, 8.134, 6.753], [6.599, 0.377, 8.366], [6.583, 7.89, 6.295], [1.73, 1.874, 17.706], [3.429, 8.614, 20.425], [6.942, 4.996, 24.123], [2.023, -0.252, 22.317], [4.319, 3.137, 20.016], [3.134, 8.495, 22.599], [0.923, 3.63, 17.044], [9.799, 3.246, 22.119], [8.52, 1.565, 20.467], [2.888, 0.405, 14.175], [10.658, 0.927, 16.808], [9.57, 3.316, 19.933], [4.499, 1.498, 24.088], [1.769, 4.913, 18.333], [0.547, -0.256, 23.704], [4.553, -0.252, 22.123], [9.748, 1.497, 24.079], [3.136, 1.497, 22.608], [8.384, 4.995, 22.595], [9.746, 5.0, 24.075], [6.943, 8.491, 24.124], [6.248, -0.303, 19.481], [1.69, 1.496, 24.131], [5.798, -0.258, 23.708], [4.55, 3.245, 22.124], [0.671, 6.921, 15.203], [1.891, 9.498, 15.241], [7.269, 3.243, 22.316], [4.178, 6.855, 19.93], [5.797, 6.743, 23.702], [0.684, 8.253, 19.562], [5.797, 3.244, 23.709], [8.385, 1.495, 22.601], [0.576, 4.856, 19.892], [6.136, 2.938, 19.501], [2.02, 3.246, 22.318], [8.613, 5.041, 20.483], [2.155, -0.056, 18.511], [9.797, 6.744, 22.112], [7.27, -0.256, 22.314], [3.509, 4.986, 20.458], [4.136, 8.831, 17.742], [7.256, 1.539, 18.732], [0.545, 3.245, 23.707], [7.321, 8.558, 18.873], [3.134, 4.997, 22.602], [1.689, 4.998, 24.125], [9.801, -0.251, 22.116], [8.6, 2.911, 18.262], [4.548, 6.743, 22.118], [6.942, 1.492, 24.128], [4.201, -0.299, 19.289], [5.03, 1.089, 17.77], [5.585, 2.867, 15.96], [5.098, 7.664, 16.256], [0.637, 1.98, 19.484], [6.099, 6.004, 16.162], [8.639, 8.424, 20.468], [3.526, 1.371, 20.417], [0.545, 6.745, 23.699], [3.029, 1.587, 16.06], [2.016, 6.746, 22.307], [4.5, 8.493, 24.074], [8.384, 8.494, 22.594], [1.911, 7.83, 14.019], [8.498, 6.943, 18.388], [7.268, 6.745, 22.306], [1.691, 8.492, 24.124], [9.836, 6.665, 19.854], [9.749, 8.496, 24.069], [4.498, 4.998, 24.079], [5.931, 7.247, 19.309], [7.125, 9.94, 14.768], [1.043, 0.813, 13.281], [3.077, 3.271, 18.426], [6.855, 8.753, 16.822], [9.878, 2.668, 14.974], [10.673, -0.198, 20.041], [8.046, 0.773, 16.432], [3.261, 7.346, 15.54], [0.429, 6.381, 17.816], [9.784, 8.974, 16.574], [6.289, 4.469, 14.562], [8.245, 7.784, 14.507], [8.341, 8.538, 9.93], [9.427, 4.482, 12.088], [9.125, 0.033, 13.822], [8.457, 4.804, 15.134], [8.845, -0.186, 18.532], [7.814, 2.778, 13.137], [4.995, 8.139, 12.008], [9.162, 6.606, 16.227], [9.529, 2.328, 10.927], [1.836, 8.288, 17.24]]}, "run_times": ["melt and quench of 2 cells with the learned potential PET-MAD, 64 runs (166 atoms): 2,287 to 4,981 s each on 4 vCPUs (AMD EPYC, Intel Xeon).", "r²SCAN relaxation, 128 runs (166 atoms): 161 to 1,592 s each on 16 vCPUs (AMD EPYC, Intel Xeon).", "HSE06 single point, 4 runs (166 atoms): 442 to 631 s each on 16 vCPUs (AMD EPYC)."]}